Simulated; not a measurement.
{"formula": "La3YZr4O14", "space_group": "R-3m", "property": "Seebeck coefficient against doping and temperature", "of": {"carriers": "holes"}, "method": {"name": "Boltzmann equation at a constant relaxation time, on HSE06's bands with spin–orbit coupling, as our own script fitted them to its levels and r²SCAN's", "program": "The DFT code and BoltzTraP2 26.3.1", "known_error": "In our only tests with gaps over 1 eV in r²SCAN, on three oxides and TiCoSb, whose gaps reach 2.2 eV, it fell short of all 14 measured coefficients, typically by a third."}, "notes": ["BoltzTraP2 interpolated the bands from 80 k-points that symmetry leaves distinct, and misses further points near the edges by about 3 meV.", "Each mass is that of one parabolic band with as many holes and the same conductivity or Seebeck coefficient.", "The values without an axis are for grains of all orientations side by side.", "While one sign of carrier conducts, the coefficient depends on how the relaxation time changes with energy, and not on its length. The second set of values has scattering in proportion to the density of states, which in doped crystals missed measurements by more, nearly always falling short, and sometimes had the wrong sign.", "Doping only moves the Fermi level in the static crystal's bands, which is crude at 10²¹ per cm³. Phonon drag and polarons are left out, and whether the crystal can be so doped or so heated isn't calculated.", "The remaining notes are on the crystal's structure and ground state.", "The gap in r²SCAN is typically 20 to 30% too narrow, by our tests."], "caution": "Some of these results are doubtful; see the notes after them.", "values": {"net_doping_per_cm3": [1e+18, 1e+19, 1e+20, 1e+21], "seebeck_coefficient_microvolt_per_K": {"300 K": [723, 525, 330, 146], "600 K": [790, 592, 394, 196], "900 K": [820, 622, 423, 224]}, "seebeck_coefficient_with_scattering_by_density_of_states_microvolt_per_K": {"300 K": [593, 397, 214, 82], "600 K": [730, 532, 335, 154], "900 K": [784, 586, 388, 195]}, "seebeck_coefficient_by_axis_microvolt_per_K": {"a": {"300 K": [724, 526, 330, 147], "600 K": [790, 592, 394, 196], "900 K": [820, 621, 423, 224]}, "c": {"300 K": [722, 524, 328, 145], "600 K": [790, 592, 393, 196], "900 K": [821, 622, 424, 225]}}, "conductivity_over_relaxation_time_1e18_per_ohm_m_s": {"300 K": [0.015, 0.15, 1.4, 13], "600 K": [0.0095, 0.095, 0.94, 8.6], "900 K": [0.0068, 0.068, 0.68, 6.3]}, "conductivity_over_relaxation_time_by_axis_1e18_per_ohm_m_s": {"a": {"300 K": [0.016, 0.16, 1.6, 14], "600 K": [0.01, 0.1, 1.0, 9.3], "900 K": [0.0074, 0.074, 0.73, 6.8]}, "c": {"300 K": [0.012, 0.12, 1.2, 10], "600 K": [0.0079, 0.079, 0.78, 7.1], "900 K": [0.0056, 0.056, 0.56, 5.2]}}, "fermi_level_below_the_valence_band_top_eV": {"300 K": [-0.14, -0.08, -0.02, 0.06], "600 K": [-0.36, -0.24, -0.12, 0.01], "900 K": [-0.6, -0.42, -0.24, -0.05]}, "conductivity_mass_in_electron_masses": {"300 K": [1.9, 1.9, 1.9, 2.2], "600 K": [3.0, 3.0, 3.0, 3.3], "900 K": [4.1, 4.1, 4.2, 4.5]}, "seebeck_mass_in_electron_masses": {"300 K": [5.9, 5.9, 6.0, 5.9], "600 K": [5.0, 5.0, 4.9, 4.6], "900 K": [4.2, 4.2, 4.2, 3.9]}, "highest_power_factor_over_relaxation_time_1e10_W_per_m_K2_s": {"300 K": 28, "600 K": 33, "900 K": 31}, "doping_at_that_power_factor_per_cm3": {"300 K": 7e+20, "600 K": 1e+21, "900 K": 1e+21}, "seebeck_coefficient_at_that_power_factor_microvolt_per_K": {"300 K": 172, "600 K": 196, "900 K": 224}, "gap_of_these_bands_eV": 5.27}, "structure": {"cell": {"a": 7.594, "c": 18.588}, "sites": [["La", "9d", 0.5, 0, 0.5], ["Y", "3a", 0, 0, 0], ["Zr", "3b", 0, 0, 0.5], ["Zr", "9e", 0.5, 0, 0], ["O", "6c", 0, 0, 0.119], ["O", "18h", 0.1389, 0.8611, 0.4445], ["O", "18h", 0.1402, 0.8598, 0.6933]], "relaxed_in": "r²SCAN", "starting_structure": "a guess, made by putting other elements into another crystal's structure, and relaxing or resizing it with learned potentials"}, "ground_state": {"method": "r²SCAN", "program": "dft", "energy_above_hull_meV_per_atom": 16, "magnetic_order": "none"}, "notes_on_the_results": {"notes": ["The bands are r²SCAN's, corrected by a fit to HSE06's own levels at 34 k-points. Near the edges the fit misses a point that is left out of it by about 4 meV, on average.", "The bands have a gap of 5.27 eV, against a gap of 4.23 eV in r²SCAN with spin–orbit coupling. HSE06 places f bands only roughly, so these results would be unreliable if the narrow f bands of La lay near a band edge, which this calculation doesn't tell.", "Within 0.3 eV of their top, the valence bands have maxima at Γ (one valley), at the zone-boundary point k = (0, 0.5, 1) (3 valleys, shared by 2 bands, 0.02 eV lower), at Γ (one valley, 0.03 eV lower) and at Γ (one valley, 0.11 eV lower). Here k is in the reciprocal axes of the conventional cell. Valleys with a barrier of under 15 meV between them count as one.", "The highest power factor is sought among the dopings of 10¹⁷ to 10²¹ per cm³ that give the coefficient the carriers' own sign, and leave the Fermi level within 0.5 eV of the gap. At 600 and 900 K it is still rising at one of those limits."]}, "run_times": {"this_property": ["r²SCAN+SOC single point with band energies, 6 runs (22 atoms, 3×3×3 k-mesh): from 8 s (bands at 3 k-points) to 54 s (bands at 76 k-points) on 16 vCPUs (AMD EPYC), summing to 1.9 min.", "Gaussian-process model of a hybrid's correction to the bands, 3 runs: 1 to 2 s each on 4 vCPUs (AMD EPYC), summing to 4 s.", "HSE06+SOC single point with band energies, 3 runs (22 atoms, 16 k-points, light settings): from 99 s (bands at 9 k-points) to 1.9 min (bands at 12 k-points) on 32 vCPUs (AMD EPYC), summing to 5.5 min.", "BoltzTraP2, band interpolation and Boltzmann transport (22 atoms, 24 bands, 80 irreducible k-points): 5 s on 4 vCPUs (AMD EPYC).", "BoltzTraP2, band interpolation and search for valleys (22 atoms, 24 bands, 80 irreducible k-points): 2 s on 4 vCPUs (AMD EPYC).", "Together these used 3.4 vCPU-hours."]}}